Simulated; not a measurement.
{"formula": "EuY3(PO4)4", "space_group": "Cm", "property": "orbital make-up of the electronic states", "method": {"name": "r²SCAN, with Löwdin's projections of the states", "program": "our DFT code", "known_error": "In our tests on 61 crystals, our DFT code and VASP agreed within 0.05 eV on a centre and 1 point on a share nine times in ten, but another choice of orbitals often changes a share by 10 to 60% of itself, and typically moves a centre by 0.1 eV, or by 0.3 for an early metal's d and 0.7 for a metal's p."}, "notes": ["Our DFT code projects the states on free atoms' orbitals, made orthogonal by Löwdin's method, and our own script averages over energy, so counts and shares are approximate.", "A shell's centre is the mean energy of the middle 80% of its filled states, over all its element's atoms, and its marks are the means around their 10% and 90% points. Its count includes its share of the bonds, so a formally empty shell has one too.", "What a shell has below the lowest energy that is counted, as in the 2s bands of N, O and F, is left out, so its count can be short.", "Energies are from the valence-band top, and states are counted down to −12 eV. A shell may have gaps between its marks, so its centre is a mean and needn't be a level. Weight in a distant band can pull a mark far out, and the centre too.", "The shares of the highest filled and the lowest empty state are means over any states that are degenerate with them. Those within 0.3 eV can differ, since a flatter band nearby can outweigh that state.", "The rest of the states lies in shells that aren't named, such as most elements' outer s, or in no orbital, as between the atoms. Most metals' empty p shells aren't projected on, so their neighbours' counts and shares take in part of that weight.", "The d shells of Eu and Y are wide enough to take in part of the neighbours' states, so their weight in the filled states can be too high.", "These states are calculated without spin–orbit coupling, which would split Eu 4f.", "The remaining notes are on the crystal's structure and ground state.", "r²SCAN puts Eu's filled 4f levels too high, which narrows the gap of a compound of divalent Eu or closes it, and its volume can be 5% too small. It also binds trivalent Eu too weakly, by about 0.6 eV for each Eu atom beyond its usual error, in our test against measurement.", "Beside the open 4f shell of trivalent Ce, Eu or Yb, the gap in r²SCAN usually opens at the 4f levels, and was 4 to 8 times too narrow in our tests on five oxides.", "r²SCAN can choose the wrong magnetic order, or give one to a crystal that really has none."], "caution": "The crystal's structure or ground state is in some doubt; see the notes after the results.", "structure": {"cell": {"a": 9.204, "b": 6.937, "c": 9.204, "beta": 97.84}, "sites": [["Eu", "2a", 0, 0, -0.0009], ["Y", "2a", 0.1255, 0, 0.6238], ["Y", "2a", 0.5004, 0, 0.4996], ["Y", "2a", 0.6256, 0, 0.1256], ["P", "2a", 0.2522, 0, 0.2511], ["P", "2a", 0.3767, 0, 0.8728], ["P", "2a", 0.7485, 0, 0.748], ["P", "2a", 0.8743, 0, 0.3765], ["O", "2a", 0.2104, 0, 0.8792], ["O", "2a", 0.2441, 0, 0.4174], ["O", "2a", 0.3842, 0, 0.7066], ["O", "2a", 0.4187, 0, 0.2434], ["O", "2a", 0.708, 0, 0.384], ["O", "2a", 0.7399, 0, 0.9142], ["O", "2a", 0.8809, 0, 0.2101], ["O", "2a", 0.9146, 0, 0.7391], ["O", "4b", 0.1694, 0.3256, 0.6689], ["O", "4b", 0.1739, 0.1751, 0.1727], ["O", "4b", 0.4559, 0.1726, 0.9536], ["O", "4b", 0.4545, 0.3261, 0.4552]], "relaxed_in": "r²SCAN", "starting_structure": "a guess, made by putting other elements into another crystal's structure, and relaxing or resizing it with learned potentials"}, "values": {"filled_shells": {"Eu 5d": {"electrons_per_atom": 1.2, "centre_eV": -3.43, "lower_mark_eV": -6.3, "upper_mark_eV": -1.1}, "Eu 4f": {"electrons_per_atom": 6.1, "centre_eV": -0.74, "lower_mark_eV": -1.6, "upper_mark_eV": -0.1}, "Y 4d": {"electrons_per_atom": 1.1, "centre_eV": -3.36, "lower_mark_eV": -6.2, "upper_mark_eV": -1.1}, "P 3p": {"electrons_per_atom": 1.0, "centre_eV": -5.06, "lower_mark_eV": -5.6, "upper_mark_eV": -3.3}, "O 2p": {"electrons_per_atom": 5.0, "centre_eV": -2.63, "lower_mark_eV": -5.8, "upper_mark_eV": -0.5}}, "shares_within_0.3_eV_of_the_valence_band_top_percent": {"O 2p": 61, "Eu 4f": 37, "the rest": 1}, "shares_within_0.3_eV_of_the_conduction_band_bottom_percent": {"Eu 4f": 91, "O 2p": 7, "the rest": 1}, "shares_of_the_highest_filled_state_percent": {"O 2p": 50, "Eu 4f": 48, "the rest": 1}, "shares_of_the_lowest_empty_state_percent": {"Eu 4f": 92, "O 2p": 6, "the rest": 1}}, "ground_state": {"method": "r²SCAN", "program": "our DFT code", "energy_above_hull_meV_per_atom": 3, "magnetic_order": "antiferromagnetic"}, "notes_on_the_results": {"notes": ["The remaining notes are on the crystal's structure and ground state.", "Its Eu has a moment of about 6 μB, which marks it as trivalent, or nearly so. The real trivalent ion has no moment in its ground state, since its orbital moment, which is left out here, cancels its spin. r²SCAN also puts its one empty majority-spin 4f level at or just above the Fermi level, which closes any real gap or makes it far too narrow.", "In its magnetic order, a distortion shifts atoms by up to 0.02 Å, which is averaged out in the structure that is given."]}, "run_times": {"this_property": ["Our DFT code, r²SCAN single point with density of states (48 atoms, 72 k-points, 300-point k-mesh for the density of states, spin-polarised): 36 min on 16 vCPUs (Intel Xeon)."]}}